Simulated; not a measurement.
{"material": "amorphous SiO₂/largely crystalline HfO₂ with an oxide layer of 50% Pb and 50% Ti", "family": "dipole layers between amorphous silica and largely crystalline hafnia", "design": {"dopant": "Ti", "codopant": "Pb", "share": 50}, "added_cations_1e14_per_cm2": {"Pb": 3.63, "Ti": 3.63}, "method": "Learned potentials made this structure. NEP89 quenched the two films, and PET-MAD relaxed them, and then, with every mass set to 25 u, melted the middle of the stack at 5000 K, held it at 3200 K for 4.5 ps, cooled it to 1400 K in 9 ps and then to 100 K, and relaxed it. r²SCAN at 500 eV (PAW, Γ point, dipole correction) then relaxed it for up to 12 steps, towards 0.12 eV/Å. Atoms tagged 0 stayed where the potentials put them, and those tagged 2 moved as one body. The undoped stacks' and crystalline oxides' values were calculated beforehand in the DFT code, with the same PAW files. A threshold shift is the vacuum step of a blank, which is the same stack with a layer of HfO₂, less this stack's.", "check_against_measurements": "This method missed its check: for six elements, differences between mean shifts were 0.32 V off, where 0.25 was allowed and predicting no change gives 0.44. That supports a large change's direction, and not its size. The other quantities are unchecked. No measured shift was compared for Pb. Measured with Ti alone, in other stacks: about +0.25 V for 1 nm of its oxide (Maeng et al., Applied Physics Letters 96, 082905, 2010).", "limits": "There is no silicon channel, gate metal or fixed charge, and the layer was put at the interface by hand. The potentials have no explicit long-range electrostatics. PET-MAD's energies favour large dipoles more than r²SCAN's do, so it probably exaggerates differences between layers. The slab's free faces can set its gap. The melt's height is fixed by an assumed volume for each oxide, which the added thickness mostly repeats.", "note": "This is one small glass. Its step scatters from glass to glass by 0.6 to 1.2 V, depending on the layer, so only the mean of many is a prediction. A state's shares are as the DFT code divides it among the atoms, and another division would give other shares.", "zero_of_the_shifts": "The blank only adds HfO₂ to HfO₂, which should shift nothing, yet its vacuum step lies 0.26 ± 0.05 V from that of the stack with no layer, for an unknown cause. So the zero of these shifts is unsure by about that much, and those from the blank were mostly more negative than the measured ones.", "threshold_shift_of_all_cells_V": {"mean": -0.456, "standard_error": 0.061, "cells": 127, "mean_from_the_stack_with_no_layer": -0.196}, "r2SCAN": {"vacuum_step_hafnia_less_silica_eV": 0.267, "slab_gap_eV": 2.801, "highest_filled_state_shares": {"O": 0.95, "Si": 0.0, "Hf": 0.05, "Pb": 0.0, "Ti": 0.0}, "lowest_empty_state_shares": {"O": 0.2, "Si": 0.02, "Hf": 0.0, "Pb": 0.01, "Ti": 0.78}, "threshold_shift_V": -1.533, "largest_force_left_eV_per_angstrom": 0.818, "dopants": {"Pb": {"effective_coordination_number": 3.53, "oxygen_bond_angstrom": 2.352, "share_of_its_oxygens_on_Si": 0.53, "share_of_its_oxygens_on_Hf": 0.47}, "Ti": {"effective_coordination_number": 4.37, "oxygen_bond_angstrom": 1.868, "share_of_its_oxygens_on_Si": 0.62, "share_of_its_oxygens_on_Hf": 0.31}}, "Si_O_Si_bridges": 38, "oxygens_on_one_Si": 19, "O_O_bonds": 0}, "structure_from_the_learned_potentials": {"cell_angstrom": [10.5, 10.5, 29.0], "elements": "O O Si O O O O O O Si Si O Si Si Si O O O Si O O O Si O O O Si Si O O Si O O O Si O Si O O Si O O O O O Si O Si O Si Si O O Si Si Si O O O O O Si O O O O Si Si O O O O Hf O O Hf Hf O O Hf O O O Hf O O O O O O O O O Hf O O O Hf Hf O O Hf O Hf O O Hf O Hf O Hf O O O Hf O Hf Hf O O O O O Hf Hf O Hf Hf Hf Hf O O O O O O Hf O O O O Hf O O Pb O Pb Ti O O Pb O O Ti O O O O O O Ti Pb O Ti", "tags": "01111011100000101111101111100001011011100010001001100011011011101101010121122121111122211211222211222111122221212111122222112112111111221122222211111111111111111111", "positions_angstrom": [[4.499, 5.243, 7.92], [2.011, 2.622, 9.559], [7.524, 8.55, 14.419], [9.391, 5.779, 13.223], [3.217, 0.862, 13.81], [5.368, 9.921, 7.75], [6.532, 5.382, 12.586], [5.451, 1.084, 12.291], [8.685, 6.972, 10.811], [0.792, 3.009, 8.571], [7.914, 2.068, 6.296], [8.447, 5.785, 8.43], [2.76, 0.124, 5.556], [0.438, 2.083, 5.786], [1.458, 8.147, 12.935], [2.792, 8.955, 5.143], [1.199, 8.039, 9.573], [8.176, 4.335, 10.673], [6.137, 3.151, 15.102], [0.02, 8.494, 12.179], [0.454, 1.141, 13.602], [0.823, 3.657, 5.401], [8.696, 7.104, 9.264], [6.005, 0.972, 9.748], [8.023, 1.724, 11.181], [1.363, 4.513, 11.25], [2.578, 3.517, 10.802], [3.788, 9.513, 7.944], [1.086, 4.467, 7.852], [6.609, 2.054, 5.291], [2.963, 7.455, 5.973], [6.001, 5.709, 10.026], [4.731, 3.863, 5.666], [4.011, 10.323, 18.134], [4.469, 5.618, 9.479], [4.02, 1.155, 5.137], [2.68, 8.185, 10.177], [6.41, 4.653, 15.607], [8.949, 8.493, 8.619], [8.201, 5.135, 6.973], [9.337, 1.757, 5.543], [6.716, 5.608, 6.404], [3.233, 2.566, 11.918], [8.079, 3.522, 7.0], [2.84, 0.066, 7.175], [6.01, 0.874, 8.166], [5.921, 3.275, 11.073], [5.057, 2.26, 5.824], [9.622, 5.495, 6.202], [9.05, 3.002, 10.89], [6.369, 1.735, 11.116], [3.342, 8.028, 7.45], [1.396, 0.926, 5.096], [5.08, 5.308, 6.391], [4.196, 1.88, 13.028], [6.672, 4.714, 11.158], [7.493, 1.018, 7.487], [4.921, 2.931, 14.046], [2.61, 8.4, 11.798], [1.676, 6.366, 5.99], [3.703, 6.956, 9.923], [0.328, 1.159, 16.817], [9.954, 2.848, 9.531], [4.261, 6.503, 5.593], [3.416, 9.505, 9.528], [7.161, 9.945, 15.052], [0.707, 5.04, 6.34], [1.724, 0.419, 14.287], [0.707, 1.94, 7.368], [3.747, 4.43, 10.235], [5.08, 1.998, 7.437], [1.605, 0.75, 15.886], [9.072, 4.687, 22.365], [5.582, 10.136, 20.235], [8.15, 1.893, 17.965], [3.821, 2.1, 23.471], [7.321, 2.101, 23.473], [4.099, 6.027, 14.773], [5.57, 6.049, 23.846], [5.41, 6.447, 16.344], [2.141, 10.432, 20.247], [6.968, 10.166, 17.957], [6.666, 7.051, 17.803], [7.425, 0.884, 16.411], [0.317, 8.823, 22.089], [9.073, 3.244, 23.895], [3.82, 8.822, 22.086], [4.339, 5.27, 17.892], [2.95, 3.652, 16.177], [3.825, 6.101, 21.887], [7.512, 2.351, 14.604], [0.146, 10.46, 17.872], [7.315, 8.821, 22.088], [9.065, 9.935, 22.372], [7.319, 6.102, 21.887], [9.066, 0.801, 23.845], [2.159, 5.216, 19.914], [0.108, 6.277, 19.762], [5.568, 9.939, 22.375], [7.325, 3.572, 22.079], [2.07, 3.242, 23.889], [0.341, 9.783, 19.674], [4.667, 8.242, 16.605], [5.49, 3.558, 18.379], [9.031, 4.898, 20.305], [0.321, 6.103, 21.886], [5.573, 4.689, 22.364], [5.569, 0.804, 23.852], [0.317, 7.346, 23.475], [8.947, 9.964, 20.275], [3.819, 7.347, 23.475], [1.82, 5.846, 16.618], [9.065, 8.49, 23.9], [5.531, 4.78, 20.161], [9.18, 3.427, 18.804], [8.931, 7.277, 19.439], [7.323, 6.186, 19.631], [0.319, 2.099, 23.469], [2.068, 6.047, 23.842], [3.823, 3.571, 22.077], [2.069, 0.8, 23.842], [0.317, 0.852, 21.886], [7.397, 4.433, 18.351], [7.51, 0.852, 19.736], [7.315, 7.346, 23.476], [8.947, 2.208, 20.26], [2.053, 4.131, 17.894], [2.068, 9.934, 22.37], [5.454, 8.802, 18.529], [4.012, 6.212, 19.805], [5.74, 7.406, 20.083], [3.462, 2.803, 18.805], [5.857, 2.305, 16.525], [9.488, 1.163, 15.835], [3.826, 0.852, 21.888], [2.068, 8.49, 23.898], [3.923, 0.951, 19.694], [9.986, 3.724, 14.85], [7.316, 0.852, 21.889], [0.321, 3.572, 22.075], [5.566, 8.493, 23.904], [2.072, 4.686, 22.364], [9.069, 6.049, 23.844], [5.571, 3.246, 23.89], [2.484, 8.637, 17.104], [1.691, 9.277, 14.09], [8.78, 5.732, 15.546], [9.494, 2.275, 14.125], [0.957, 8.001, 19.256], [0.109, 4.888, 18.31], [5.166, 7.052, 12.919], [3.584, 7.858, 18.908], [9.825, 3.158, 12.312], [0.558, 4.784, 12.874], [1.431, 6.608, 13.441], [7.428, 8.438, 12.766], [0.526, 2.553, 17.659], [6.596, 7.288, 14.876], [1.812, 4.058, 13.805], [5.797, 2.049, 19.594], [2.59, 5.088, 15.176], [10.388, 9.729, 9.876], [9.057, 8.004, 14.558], [9.049, 7.454, 12.625]]}, "structure_after_r2SCAN": {"cell_angstrom": [10.5, 10.5, 29.0], "elements": "O O Si O O O O O O Si Si O Si Si Si O O O Si O O O Si O O O Si Si O O Si O O O Si O Si O O Si O O O O O Si O Si O Si Si O O Si Si Si O O O O O Si O O O O Si Si O O O O Hf O O Hf Hf O O Hf O O O Hf O O O O O O O O O Hf O O O Hf Hf O O Hf O Hf O O Hf O Hf O Hf O O O Hf O Hf Hf O O O O O Hf Hf O Hf Hf Hf Hf O O O O O O Hf O O O O Hf O O Pb O Pb Ti O O Pb O O Ti O O O O O O Ti Pb O Ti", "tags": "01111011100000101111101111100001011011100010001001100011011011101101010121122121111122211211222211222111122221212111122222112112111111221122222211111111111111111111", "positions_angstrom": [[4.499, 5.243, 7.92], [2.053, 2.662, 9.552], [7.745, 8.412, 14.419], [9.383, 5.639, 13.293], [3.347, 0.842, 13.824], [5.368, 9.921, 7.75], [6.499, 5.274, 12.546], [5.512, 1.086, 12.265], [9.035, 6.883, 10.822], [0.792, 3.009, 8.571], [7.914, 2.068, 6.296], [8.447, 5.785, 8.43], [2.76, 0.124, 5.556], [0.438, 2.083, 5.786], [1.41, 8.344, 12.731], [2.792, 8.955, 5.143], [1.309, 7.94, 9.544], [8.244, 4.304, 10.728], [6.357, 3.01, 15.101], [0.016, 8.845, 12.048], [0.643, 1.158, 13.647], [0.823, 3.657, 5.401], [8.844, 7.04, 9.309], [6.052, 0.917, 9.743], [8.077, 1.694, 11.176], [1.383, 4.489, 11.276], [2.625, 3.537, 10.816], [3.788, 9.513, 7.944], [1.086, 4.467, 7.852], [6.609, 2.054, 5.291], [2.963, 7.455, 5.973], [6.103, 5.639, 9.962], [4.731, 3.863, 5.666], [4.214, 10.081, 18.168], [4.552, 5.632, 9.476], [4.02, 1.155, 5.137], [2.776, 8.161, 10.136], [6.745, 4.501, 15.565], [9.04, 8.416, 8.648], [8.201, 5.135, 6.973], [9.337, 1.757, 5.543], [6.716, 5.608, 6.404], [3.316, 2.63, 11.967], [8.079, 3.522, 7.0], [2.84, 0.066, 7.175], [6.01, 0.874, 8.166], [5.977, 3.228, 10.95], [5.057, 2.26, 5.824], [9.622, 5.495, 6.202], [9.109, 2.967, 10.934], [6.432, 1.707, 11.085], [3.342, 8.028, 7.45], [1.396, 0.926, 5.096], [5.08, 5.308, 6.391], [4.297, 1.885, 13.042], [6.712, 4.658, 11.123], [7.493, 1.018, 7.487], [5.073, 2.875, 14.093], [2.699, 8.397, 11.75], [1.676, 6.366, 5.99], [3.919, 7.042, 9.893], [0.464, 0.902, 16.863], [9.986, 2.831, 9.551], [4.261, 6.503, 5.593], [3.41, 9.54, 9.516], [7.336, 9.801, 15.043], [0.707, 5.04, 6.34], [1.873, 0.368, 14.315], [0.707, 1.94, 7.368], [3.76, 4.522, 10.286], [5.08, 1.998, 7.437], [1.752, 0.557, 15.928], [9.281, 4.391, 22.414], [5.783, 9.847, 20.279], [8.334, 1.652, 18.0], [4.03, 1.804, 23.519], [7.53, 1.805, 23.521], [4.331, 5.813, 14.894], [5.779, 5.753, 23.894], [5.708, 6.229, 16.42], [2.339, 10.143, 20.27], [7.143, 9.94, 17.976], [6.945, 6.842, 17.879], [7.565, 0.68, 16.461], [0.526, 8.527, 22.138], [9.282, 2.948, 23.943], [4.029, 8.526, 22.134], [4.634, 5.03, 17.908], [3.093, 3.256, 16.284], [4.033, 5.805, 21.935], [7.668, 2.163, 14.555], [0.298, 10.188, 17.9], [7.524, 8.525, 22.136], [9.274, 9.639, 22.421], [7.527, 5.806, 21.935], [9.275, 0.505, 23.893], [2.366, 4.934, 19.94], [0.327, 6.01, 19.826], [5.777, 9.643, 22.424], [7.534, 3.276, 22.127], [2.278, 2.946, 23.937], [0.54, 9.496, 19.708], [4.916, 7.99, 16.671], [5.701, 3.299, 18.477], [9.238, 4.624, 20.353], [0.53, 5.807, 21.934], [5.782, 4.393, 22.412], [5.778, 0.508, 23.9], [0.526, 7.05, 23.524], [9.15, 9.699, 20.316], [4.028, 7.051, 23.524], [2.089, 5.534, 16.755], [9.274, 8.194, 23.948], [5.728, 4.493, 20.222], [9.36, 3.171, 18.855], [9.15, 7.032, 19.589], [7.552, 5.929, 19.705], [0.528, 1.803, 23.517], [2.277, 5.751, 23.89], [4.032, 3.275, 22.125], [2.278, 0.504, 23.89], [0.526, 0.556, 21.934], [7.591, 4.188, 18.397], [7.728, 0.583, 19.789], [7.524, 7.05, 23.525], [9.14, 1.942, 20.307], [2.202, 3.8, 18.008], [2.277, 9.638, 22.418], [5.68, 8.548, 18.603], [4.224, 5.949, 19.846], [5.94, 7.116, 20.138], [3.656, 2.537, 18.896], [6.064, 2.175, 16.529], [9.642, 0.983, 15.863], [4.035, 0.556, 21.936], [2.277, 8.194, 23.946], [4.124, 0.677, 19.753], [10.091, 3.581, 14.948], [7.525, 0.556, 21.937], [0.53, 3.276, 22.123], [5.775, 8.197, 23.952], [2.281, 4.39, 22.412], [9.278, 5.753, 23.892], [5.78, 2.95, 23.938], [2.743, 8.443, 17.154], [1.787, 9.253, 14.011], [9.008, 5.616, 15.642], [9.627, 2.149, 14.186], [1.159, 7.718, 19.264], [0.287, 4.629, 18.356], [5.294, 6.971, 13.072], [3.803, 7.603, 18.959], [9.909, 3.099, 12.346], [0.528, 4.774, 12.864], [0.947, 6.822, 13.034], [7.658, 8.258, 12.787], [0.686, 2.274, 17.74], [6.846, 7.148, 14.94], [1.86, 4.33, 13.887], [5.996, 1.755, 19.642], [2.896, 4.762, 15.372], [10.502, 9.702, 9.784], [9.305, 7.957, 14.574], [9.361, 7.376, 12.678]]}, "run_times": ["melt and quench of 2 cells with the learned potential PET-MAD, 64 runs (164 atoms): 3,334 to 6,077 s each on 4 vCPUs (AMD EPYC).", "r²SCAN relaxation, 127 runs (164 atoms): 115 to 1,108 s each on 16 vCPUs (AMD EPYC, Intel Xeon).", "HSE06 single point, 4 runs (164 atoms): 477 to 693 s each on 16 vCPUs (AMD EPYC)."]}